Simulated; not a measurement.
{"formula": "Tl4Sc3USe8", "space_group": "R-3m", "property": "effective masses", "method": {"name": "r²SCAN+rVV10 without spin–orbit coupling or phonons, as the bare bands' conductivity masses, averaged over each edge's carriers at 300 K", "program": "The DFT code and BoltzTraP2 26.3.1", "known_error": "We have no test on magnets or on f bands, whose masses depend strongly on the functional."}, "notes": ["A carrier's mass is the harmonic mean over directions.", "The distance to the next band is the least at one k-point, among the states within 0.1 eV of the edge.", "The masses are averaged over magnetic domains.", "The moments are held in their order, which a real crystal may have lost at 300 K. Another order, even of nearly the same energy, can halve or double a heavy mass.", "The calculated cell is nearly 8 copies of a smaller one. That folds the bands, so the next band can be the same one, brought from another wavevector.", "In reality an actinide's 5f bands are much changed by spin–orbit coupling and by correlation, which are left out, so the figures for any edge that is made of them are only a rough guide.", "The remaining notes are on the crystal's structure and ground state.", "A partly filled 5f shell has several states in r²SCAN, and a calculation can end in one that is up to 0.1 eV per atom above the lowest, with another gap and another ranking of the magnetic orders.", "The ground state's moments on uranium are the spins alone, without the orbital moments that spin–orbit coupling brings. The real moments on uranium, and their order, may be quite different, or they may vanish.", "r²SCAN puts the filled 5f levels of uranium too high and the empty ones too low, so the real gap may be much wider than r²SCAN's.", "The ground state's band edges weren't searched for again with spin–orbit coupling, so its gap with that may be too wide. The ground state's two gaps alone don't show whether spin–orbit coupling has inverted the bands.", "With spin–orbit coupling a gap in r²SCAN+rVV10 is usually too narrow, unless the bands are inverted, so it needn't be nearer the real one than the gap without.", "r²SCAN+rVV10 can choose the wrong magnetic order, or give one to a crystal that really has none."], "caution": "Some of these results are doubtful; see the notes after them.", "values": {"electron_mass_mₑ": 0.78, "electron_masses_by_direction_mₑ": {"in the ab plane": 0.98, "along c": 0.55}, "electron_density_of_states_mass_mₑ": 0.85, "effective_density_of_conduction_states_at_300_K_per_cm3": 2e+19, "distance_to_the_next_conduction_band_of_its_spin_eV": 0.06, "hole_mass_mₑ": 2.9, "hole_masses_by_direction_mₑ": {"in the ab plane": 2.0, "along c": 22}, "hole_density_of_states_mass_mₑ": 4.5, "effective_density_of_valence_states_at_300_K_per_cm3": 2.4e+20, "distance_to_the_next_valence_band_of_its_spin_eV": 0.0}, "structure": {"cell": {"a": 8.01, "c": 23.114}, "sites": [["Tl", "3a", 0, 0, 0], ["Tl", "9e", 0.5, 0, 0], ["Sc", "9d", 0.5, 0, 0.5], ["U", "3b", 0, 0, 0.5], ["Se", "6c", 0, 0, 0.2312], ["Se", "18h", 0.1588, 0.8412, 0.0996]], "relaxed_in": "r²SCAN+rVV10", "starting_structure": "a calculated one from the Alexandria database"}, "ground_state": {"method": "r²SCAN+rVV10", "program": "dft", "energy_above_hull_meV_per_atom": 18, "magnetic_order": "antiferromagnetic"}, "notes_on_the_results": {"notes": ["Spin–orbit coupling, which is left out, takes much of r²SCAN+rVV10's gap, so the real masses may be far from these, and even several times lighter.", "The gap of these bands, 0.23 eV, is well under HSE06's, 0.76, so their edges may be other states than the real ones, or have other shapes."]}, "run_times": {"this_property": ["r²SCAN+rVV10 single point with band energies, 6 runs (32 atoms, 64 k-points, spin-polarised): from 19 min (bands at 252 k-points) to 35 min (bands at 21 k-points) on 16 vCPUs, summing to 2.5 h.", "BoltzTraP2, band interpolation and Boltzmann transport (32 atoms, 20 bands, 429 irreducible k-points): 12 s on 4 vCPUs (Intel Xeon).", "Together these used 40 vCPU-hours."]}}